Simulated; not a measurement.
{"formula": "AgCu(SeO4)2", "space_group": "P-1", "property": "orbital make-up of the electronic states", "method": {"name": "r²SCAN+U (U = 3 eV on Cu), with Löwdin's projections of the states", "program": "our DFT code", "known_error": "In our tests on eleven compounds of Cr to Ni, VASP's U, which acts on other orbitals than our DFT code's, gave the d states 1 to 9 points more of the valence edge, in one made the lowest empty state another band's, and moved the d states' centre up by up to 0.4 eV and the anion's p down by up to 0.6 in the five where those were compared, while another choice of orbitals often changes a share by 10 to 60% of itself."}, "notes": ["Our DFT code projects the states on free atoms' orbitals, made orthogonal by Löwdin's method, and our own script averages over energy, so counts and shares are approximate.", "A shell's centre is the mean energy of the middle 80% of its filled states, over all its element's atoms, and its marks are the means around their 10% and 90% points. Its count includes its share of the bonds, so a formally empty shell has one too.", "What a shell has below the lowest energy that is counted, as in the 2s bands of N, O and F, is left out, so its count can be short.", "Energies are from the valence-band top, and states are counted down to −12 eV. A shell may have gaps between its marks, so its centre is a mean and needn't be a level. Weight in a distant band can pull a mark far out, and the centre too.", "The U lowers the filled states of the shell that it acts on and raises the empty ones, so these figures depend on its size.", "The shares of the highest filled and the lowest empty state are means over any states that are degenerate with them. Those within 0.3 eV can differ, since a flatter band nearby can outweigh that state.", "The rest of the states lies in shells that aren't named, such as most elements' outer s, or in no orbital, as between the atoms. Most metals' empty p shells aren't projected on, so their neighbours' counts and shares take in part of that weight.", "These states are calculated without spin–orbit coupling, which would split Se 4p.", "The remaining notes are on the crystal's structure and ground state.", "r²SCAN+U can choose the wrong magnetic order, or give one to a crystal that really has none.", "Where Cu is beyond divalent, the gap and the moments can be false: r²SCAN with a U gave both to LaCuO₃, whose films are paramagnetic metals (Wang et al., arXiv:2504.07369, 2025).", "With a U, an order of the d orbitals can distort a crystal far more than it really does."], "caution": "The crystal's structure or ground state is in some doubt; see the notes after the results.", "values": {"filled_shells": {"Ag 4d": {"electrons_per_atom": 9.4, "centre_eV": -2.83, "lower_mark_eV": -4.9, "upper_mark_eV": -1.0}, "Cu 3d": {"electrons_per_atom": 9.2, "centre_eV": -3.58, "lower_mark_eV": -5.7, "upper_mark_eV": -1.6}, "Se 4p": {"electrons_per_atom": 1.4, "centre_eV": -6.24, "lower_mark_eV": -7.3, "upper_mark_eV": -3.1}, "O 2p": {"electrons_per_atom": 4.9, "centre_eV": -3.23, "lower_mark_eV": -7.2, "upper_mark_eV": -1.0}}, "shares_within_0.3_eV_of_the_valence_band_top_percent": {"O 2p": 61, "Ag 4d": 30, "Cu 3d": 5, "Se 4p": 1, "the rest": 4}, "shares_within_0.3_eV_of_the_conduction_band_bottom_percent": {"Ag 4d": 48, "O 2p": 44, "Se 4p": 2, "Cu 3d": 1, "the rest": 6}, "shares_of_the_highest_filled_state_percent": {"O 2p": 61, "Ag 4d": 28, "Cu 3d": 7, "the rest": 3}, "shares_of_the_lowest_empty_state_percent": {"Ag 4d": 52, "O 2p": 38, "Se 4p": 3, "the rest": 7}}, "structure": {"cell": {"a": 4.887, "b": 4.97, "c": 7.077, "alpha": 94.89, "beta": 93.56, "gamma": 110.09}, "sites": [["Ag", "1a", 0, 0, 0], ["Cu", "1b", 0, 0, 0.5], ["Se", "2i", 0.3533, 0.6469, 0.2666], ["O", "2i", 0.2212, 0.2881, 0.2522], ["O", "2i", 0.2392, 0.7647, 0.4587], ["O", "2i", 0.2663, 0.7476, 0.0626], ["O", "2i", 0.2845, 0.2497, 0.7089]], "relaxed_in": "r²SCAN+U (U = 3 eV on Cu)", "starting_structure": "a calculated one, made by putting other elements into a structure from the Materials Project or the Crystallography Open Database and relaxing it with the learned potential PET-OMat"}, "ground_state": {"method": "r²SCAN+U", "program": "our DFT code", "energy_above_hull_meV_per_atom": 2, "magnetic_order": "ferrimagnetic"}, "notes_on_the_results": {"notes": ["The remaining notes are on the crystal's structure and ground state.", "The crystal's relaxation began in space group C2/m with 12 atoms in the primitive cell, and didn't keep that symmetry.", "The electrons with a U may settle in several states, and this is the lowest that a search found in this cell.", "The crystal has moments on Ag, which has no U, and in our tests on such compounds the gap in r²SCAN+U was typically a third of HSE06's."]}, "run_times": {"this_property": ["Our DFT code, r²SCAN+U single point with density of states (24 atoms, 96 k-points, 576-point k-mesh for the density of states, spin-polarised): 4.5 min on 16 vCPUs (AMD EPYC)."]}}